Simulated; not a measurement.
{"material": "A free film of monoclinic (P2₁/c) ZrO2 with (-111) faces, 6 layers of cations thick, at its crystal's own lattice, bare, doped with 1 × (2 In for Zr and 1 O vacancy) in the cell", "series": ["A free film of monoclinic (P2₁/c) ZrO2 with (-111) faces, 6 layers of cations thick, at its crystal's own lattice, bare, doped with 1 × (a dopant's neutral group) in the cell. What changes is the dopant.", "A free film of a compound in the phase monoclinic (P2₁/c) with (-111) faces, 6 layers of cations thick, at its crystal's own lattice, bare, doped with 1 × (2 In for the host's cation and 1 O vacancy) in the cell. What changes is the compound.", "A free film of ZrO2, 6 layers of cations thick, with 4 in each, at its crystal's own lattice, doped with 1 × (2 In for Zr and 1 O vacancy) in the cell. What changes is the phase and its face."], "method": "Plane-wave PAW DFT in VASP 6.6.1, with static nuclei and a 600 eV cutoff, on a neutral periodic film of Zr22In2O47 with 14 Å of vacuum and a dipole correction. It was cut from the crystal's r²SCAN+rVV10 structure (indexed on a cell of 5.130, 5.234 and 5.291 Å at 90.0°, 99.1° and 90.0°), with a face of 6.760 × 7.328 Å at 63.6°. Energies are on a 1×2 k-mesh that is shifted off Γ. Levels are on a 2×2 one with Γ, which can miss a band's edge, and so are HSE06's energies, as differences from r²SCAN+rVV10's. One-shot HSE06 is HSE06's energy and levels on r²SCAN+rVV10's orbitals, without self-consistency. There is no vibrational energy, substrate or electrode. The cell has 24 cation sites, 4 in each layer, so the dopants aren't dilute. At each depth the learned potential PET-MAD, with an electrostatic term of ours, searched their sites and surroundings, from the undoped film's r²SCAN+rVV10 structure. The dopants stay in the named layers of cations, or for an anion beside them, and anything that only balances their charge may lie about a layer further. The middle is only 2 layers under a face's, so it isn't the bulk. It is both central layers, which dopants may share, so the sign of the vacuum's step there can depend on which the search took. r²SCAN+rVV10 relaxed the lowest few, with every atom free and steps from PET-MAD, and the other functionals' values are single points on the lowest that keeps the phase, or failing that the lowest. For the solution energy the undoped film takes up 2 cations of bixbyite In2O3 and gives off 2 cations of monoclinic ZrO2. By our own mark, a doped film keeps its phase if the bonds of the half of its cations that lie furthest from the dopants are, as vectors, within 0.16 Å of the undoped film's on average.", "known_errors": ["r²SCAN+rVV10's segregation energies, against 4 estimated from annealed surfaces (Y in ZrO2 and Al2O3, Ca in MgO and Mg in Al2O3): 143% off on average (our mark is 50%), and 3 are too large in size; 4 of 4 have the right sign. This missed our marks. Their trends across dopants, and the solution energies, are unchecked.", "The crystals' ionisation energies in HSE06, one-shot or self-consistent, against 9 from photoemission on oxides and GaN: 7% off on average (our mark is 10%), and 3 are too large in size; the changes between them are 71% off (mark 50%), and 24 of 27 go the right way. This missed our marks.", "A search with twice the effort, from another seed, found a lower form, by over 0.05 eV a cell, in 3 of 35 of the dopants' depths that keep their phase. The largest gain was 1.05 eV a cell, or 70% of their mean solution energy.", "In PBEsol, Quantum ESPRESSO's energies for each area differ from VASP's by 1.1% on average, in 82 of our bare films.", "On average over the 319 of our bare ZrO2 films that had both, one-shot HSE06 differs from self-consistent HSE06 by 0.2% in the energy for each area, +0.05 eV (+0.6%) in the ionisation energy and +0.12 eV (+2.4%) in the gap.", "A dopant's own empty level may be further off. One-shot gaps are wider than self-consistent ones by 10% in TiO2, 32% in CeO2, and within 5% of them in our other compounds that had both.", "A doped film often has several nearly tied forms, and which is lowest can change the vacuum's step by 1 eV, or as much as its whole size."], "doubts": ["Some of these results are doubtful; see the notes after them."], "thickness_at_the_crystal's_density_nm": 1.9, "segregation_energy_eV_per_In": {"about": "The film's energy with the dopants there, over that with them in its middle.", "in the top layer": {"r²SCAN+rVV10": -0.864, "r²SCAN": -0.811, "PBEsol": -0.83, "LDA": -0.903, "one-shot HSE06": -0.799, "methods_agree_on_the_sign": "yes"}, "in the second layer": {"r²SCAN+rVV10": -0.339, "r²SCAN": -0.275, "PBEsol": -0.277, "LDA": -0.368, "one-shot HSE06": -0.272, "methods_agree_on_the_sign": "yes"}}, "about_the_edges": "Against the vacuum beside each face. The film's own edges are its last filled and first empty levels, wherever in the film they lie.", "the_undoped_film's_own_edges_eV": {"r²SCAN+rVV10": {"top": {"ionisation_energy": 6.85, "electron_affinity": 2.96}, "bottom": {"ionisation_energy": 6.85, "electron_affinity": 2.95}, "gap": 3.89}, "one-shot HSE06": {"top": {"ionisation_energy": 7.6, "electron_affinity": 2.52}, "bottom": {"ionisation_energy": 7.59, "electron_affinity": 2.52}, "gap": 5.08}}, "about_the_sites": "Coordinations are Hoppe's effective ones, with their weighted bond lengths, and charges are Bader's. A vacancy's place is the undoped film's O site that is left over when the others are paired with the doped film's anions. Those often move so that two or more sites share the vacancy, and another of them, a few Å away, could then as well have been given.", "with_the_dopants": {"in the top layer": {"search": "PET-MAD relaxed 803 starts, of which 0 left the phase, and r²SCAN+rVV10 relaxed 3. Of PET-MAD's starts, 7 came from the forms that like dopants or hosts take. The others ended +0.01 and +0.14 eV from this one.", "r²SCAN+rVV10_change_in_the_bonds_far_from_them_A": 0.01, "that_change_in_each_layer_from_the_top_A": [0.39, 0.08, 0.03, 0.01, 0.01, 0.01], "solution_energy_eV_per_In": {"r²SCAN+rVV10": 0.181, "r²SCAN": 0.192, "PBEsol": 0.166, "LDA": 0.148, "one-shot HSE06": 0.183, "methods_agree_on_the_sign": "yes"}, "change_from_the_undoped_film_in_the_top's_vacuum_over_the_bottom's_eV": {"r²SCAN+rVV10": -0.49, "r²SCAN": -0.49, "PBEsol": -0.44, "LDA": -0.43}, "the_film's_own_edges_eV": {"r²SCAN+rVV10": {"top": {"ionisation_energy": 6.36, "electron_affinity": 3.24}, "bottom": {"ionisation_energy": 6.85, "electron_affinity": 3.73}, "gap": 3.12}, "one-shot HSE06": {"top": {"ionisation_energy": 7.11, "electron_affinity": 2.96}, "bottom": {"ionisation_energy": 7.6, "electron_affinity": 3.45}, "gap": 4.15}}, "r²SCAN+rVV10_sites": [{"what": "In", "depth_under_the_top_layer_A": 0.04, "coordination": 5.8, "bond_A": 2.201, "bader_charge_e": 1.94}, {"what": "In", "depth_under_the_top_layer_A": -0.28, "distances_to_those_before_A": [3.37], "coordination": 4.9, "bond_A": 2.155, "bader_charge_e": 1.9}, {"what": "O vacancy", "depth_under_the_top_layer_A": -1.25, "distances_to_those_before_A": [3.7, 2.2]}]}, "in the second layer": {"search": "PET-MAD relaxed 805 starts, of which 0 left the phase, and r²SCAN+rVV10 relaxed 5. Of PET-MAD's starts, 9 came from the forms that like dopants or hosts take. The others ended +0.30, +0.55, +0.61 and +0.66 eV from this one.", "r²SCAN+rVV10_change_in_the_bonds_far_from_them_A": 0.06, "that_change_in_each_layer_from_the_top_A": [0.82, 0.36, 0.16, 0.09, 0.05, 0.04], "solution_energy_eV_per_In": {"r²SCAN+rVV10": 0.707, "r²SCAN": 0.727, "PBEsol": 0.719, "LDA": 0.684, "one-shot HSE06": 0.709, "methods_agree_on_the_sign": "yes"}, "change_from_the_undoped_film_in_the_top's_vacuum_over_the_bottom's_eV": {"r²SCAN+rVV10": -0.72, "r²SCAN": -0.72, "PBEsol": -0.67, "LDA": -0.67}, "the_film's_own_edges_eV": {"r²SCAN+rVV10": {"top": {"ionisation_energy": 6.12, "electron_affinity": 2.74}, "bottom": {"ionisation_energy": 6.84, "electron_affinity": 3.45}, "gap": 3.39}, "one-shot HSE06": {"top": {"ionisation_energy": 6.87, "electron_affinity": 2.39}, "bottom": {"ionisation_energy": 7.59, "electron_affinity": 3.1}, "gap": 4.49}}, "r²SCAN+rVV10_sites": [{"what": "In", "depth_under_the_top_layer_A": 3.01, "coordination": 6.5, "bond_A": 2.217, "bader_charge_e": 2.0}, {"what": "In", "depth_under_the_top_layer_A": 2.83, "distances_to_those_before_A": [3.36], "coordination": 6.4, "bond_A": 2.214, "bader_charge_e": 2.0}, {"what": "O vacancy", "depth_under_the_top_layer_A": -0.5, "distances_to_those_before_A": [4.74, 4.8]}]}, "in the middle": {"search": "PET-MAD relaxed 899 starts, of which 8 left the phase, and r²SCAN+rVV10 relaxed 5. Of PET-MAD's starts, 9 came from the forms that like dopants or hosts take. The others ended +0.06, +0.07, +0.13 and +0.13 eV from this one.", "r²SCAN+rVV10_change_in_the_bonds_far_from_them_A": 0.03, "that_change_in_each_layer_from_the_top_A": [0.02, 0.04, 0.27, 0.22, 0.06, 0.03], "solution_energy_eV_per_In": {"r²SCAN+rVV10": 1.045, "r²SCAN": 1.002, "PBEsol": 0.996, "LDA": 1.051, "one-shot HSE06": 0.981, "methods_agree_on_the_sign": "yes"}, "change_from_the_undoped_film_in_the_top's_vacuum_over_the_bottom's_eV": {"r²SCAN+rVV10": -0.12, "r²SCAN": -0.12, "PBEsol": -0.12, "LDA": -0.12}, "the_film's_own_edges_eV": {"r²SCAN+rVV10": {"top": {"ionisation_energy": 6.72, "electron_affinity": 3.41}, "bottom": {"ionisation_energy": 6.84, "electron_affinity": 3.53}, "gap": 3.31}, "one-shot HSE06": {"top": {"ionisation_energy": 7.47, "electron_affinity": 3.01}, "bottom": {"ionisation_energy": 7.59, "electron_affinity": 3.13}, "gap": 4.46}}, "r²SCAN+rVV10_sites": [{"what": "In", "depth_under_the_top_layer_A": 9.78, "coordination": 5.9, "bond_A": 2.164, "bader_charge_e": 1.96}, {"what": "In", "depth_under_the_top_layer_A": 5.92, "distances_to_those_before_A": [4.2], "coordination": 5.8, "bond_A": 2.162, "bader_charge_e": 1.95}, {"what": "O vacancy", "depth_under_the_top_layer_A": 7.62, "distances_to_those_before_A": [2.23, 2.18]}]}}, "r²SCAN+rVV10_structure_with_the_dopants_in_the_top_layer": {"cell_A": [[6.76, 0.0, 0.0], [3.255, 6.566, 0.0], [0.0, 0.0, 31.9]], "fractional_positions": {"O": "0.8286 0.9855 0.7807; 0.3845 0.5099 0.7776; 0.0801 0.1532 0.7706; 0.7996 0.5443 0.7643; 0.4966 0.1691 0.7330; 0.0383 0.6947 0.7235; 0.4278 0.8152 0.7184; 0.7830 0.2524 0.6970; 0.1465 0.3523 0.6815; 0.7071 0.8794 0.6751; 0.3875 0.5258 0.6602; 0.1115 0.9038 0.6519; 0.7914 0.5504 0.6342; 0.3529 0.0709 0.6284; 0.7138 0.1893 0.6175; 0.0896 0.6050 0.5940; 0.4474 0.7255 0.5834; 0.0081 0.2475 0.5776; 0.6902 0.8953 0.5623; 0.4137 0.2713 0.5502; 0.0951 0.9195 0.5350; 0.6561 0.4407 0.5289; 0.0127 0.5630 0.5168; 0.3947 0.9705 0.4959; 0.7519 0.0931 0.4839; 0.3122 0.6157 0.4777; 0.9937 0.2635 0.4629; 0.7168 0.6384 0.4501; 0.3996 0.2866 0.4358; 0.9591 0.8089 0.4295; 0.3166 0.9327 0.4177; 0.6957 0.3404 0.3961; 0.0585 0.4588 0.3846; 0.6149 0.9854 0.3783; 0.3004 0.6297 0.3643; 0.0214 0.0082 0.3510; 0.7079 0.6555 0.3364; 0.2629 0.1789 0.3295; 0.6220 0.2900 0.3174; 0.0104 0.7050 0.2975; 0.3630 0.8338 0.2866; 0.9175 0.3579 0.2805; 0.5938 0.0022 0.2556; 0.3256 0.3651 0.2479; 0.0270 0.0318 0.2361; 0.5609 0.5430 0.2330; 0.9394 0.6748 0.2193", "In": "0.1890 0.8327 0.7624; 0.1670 0.3842 0.7526", "Zr": "0.7231 0.2918 0.7590; 0.7073 0.8381 0.7410; 0.5036 0.2175 0.6670; 0.0339 0.6594 0.6568; 0.4649 0.7661 0.6538; 0.9916 0.2124 0.6449; 0.8083 0.5854 0.5668; 0.3346 0.0320 0.5587; 0.7689 0.1340 0.5540; 0.2948 0.5821 0.5449; 0.1136 0.9532 0.4672; 0.6385 0.3995 0.4593; 0.0725 0.5023 0.4542; 0.5973 0.9491 0.4459; 0.4167 0.3207 0.3686; 0.9421 0.7697 0.3601; 0.3819 0.8649 0.3540; 0.8998 0.3211 0.3467; 0.2403 0.1370 0.2643; 0.7302 0.6875 0.2640; 0.6809 0.2452 0.2556; 0.1942 0.6889 0.2471"}}, "notes_on_the_results": {"doubts": ["With the dopants in the second layer, the O vacancy has ended at or partly at the top face, so the values there include its own segregation."]}, "run_times": ["a crystal's r²SCAN+rVV10 relaxation in VASP, with steps from PET-MAD (12 atoms): 274 s on 16 vCPUs (AMD EPYC).", "a search of the faces with the learned potential PET-MAD, 2 runs (72 atoms): 107 to 313 s each on 16 vCPUs (Intel Xeon).", "a film's r²SCAN+rVV10 relaxation in VASP, with steps from PET-MAD, 24 runs (71 to 72 atoms): 689 to 3,286 s each on 16 vCPUs (AMD EPYC, Intel Xeon).", "a search of the dopants' sites with the learned potential PET-MAD, 12 runs (71 atoms): 307 to 499 s each on 32 vCPUs (AMD EPYC, Intel Xeon).", "a search of the dopants' sites with the learned potential PET-MAD, 5 runs (71 atoms): 25 to 188 s each on 8 vCPUs (AMD EPYC, Intel Xeon).", "a film's single points in VASP, in r²SCAN+rVV10, r²SCAN, PBEsol and the LDA, with Bader's charges by critic2, 4 runs (71 to 72 atoms): 1,437 to 3,177 s each on 16 vCPUs (AMD EPYC, Intel Xeon).", "a film's one-shot HSE06 single point in VASP, after one in r²SCAN+rVV10, 4 runs (71 to 72 atoms): 1,086 to 2,834 s each on 32 vCPUs (AMD EPYC, Intel Xeon).", "a crystal's single points in VASP, in r²SCAN+rVV10, r²SCAN, PBEsol and the LDA, with Bader's charges by critic2 (12 atoms): 253 s on 8 vCPUs (AMD EPYC).", "a crystal's one-shot HSE06 single point in VASP, after one in r²SCAN+rVV10, 2 runs (12 atoms): 197 to 276 s each on 8 vCPUs (AMD EPYC).", "a crystal's r²SCAN+rVV10 relaxation in VASP, with steps from PET-MAD (40 atoms): 2,114 s on 32 vCPUs (Intel Xeon).", "a crystal's single points in VASP, in r²SCAN+rVV10, r²SCAN, PBEsol and the LDA, with Bader's charges by critic2 (40 atoms): 1,266 s on 32 vCPUs (AMD EPYC).", "a crystal's one-shot HSE06 single point in VASP, after one in r²SCAN+rVV10 (40 atoms): 1,296 s on 16 vCPUs (AMD EPYC).", "a crystal's single points in VASP, in r²SCAN+rVV10, r²SCAN, PBEsol and the LDA, with Bader's charges by critic2 (12 atoms): 179 s on 16 vCPUs (AMD EPYC)."]}